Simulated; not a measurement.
{"formula": "Ti6RhGe2", "space_group": "P-62m", "property": "relaxed structure and formation energy", "method": {"name": "r²SCAN", "program": "dft", "known_error": "On alloys and other crystals with few anions or none in our tests, it missed measured formation enthalpies by 0.05 eV per atom and volumes by 1.5% on average. Its competing phases and elements may have used any of our builds. Put on one zero, their energies agreed within 0.13 meV per atom in nine of ten, but about one magnetic run in fifty ended in another state."}, "notes": ["The hull is built from a list of measured and predicted phases of these elements, in the same method. Most of those were relaxed by a learned potential and then loosely by DFT, which in a few left the potential's cell as it was.", "In our tests the cohesive energies of 22 transition metals missed by 0.4 eV per atom on average, and a compound carries its elements' errors in proportion.", "The states at the Fermi level are averaged over about 0.1 eV.", "A label such as Ti1 counts that element's sites, in the structure's order.", "The formation energy is relative to ω-Ti (lower in r²SCAN than its usual form), fcc Rh and diamond Ge.", "Our list of phases has no other structure of this formula, so none was compared.", "r²SCAN can give a metal moments that are too large, or that the real one lacks, and can choose the wrong order."], "structure": {"cell": {"a": 7.235, "c": 3.227}, "sites": [["Ti", "3f", 0.4066, 0, 0], ["Ti", "3g", 0.7364, 0, 0.5], ["Rh", "1a", 0, 0, 0], ["Ge", "2d", "1/3", "2/3", 0.5]], "relaxed_in": "r²SCAN", "before_relaxation": {"source": "a guess, made by putting other elements into a known structure and scaling its cell", "space_group": "P-62m", "cell": {"a": 7.4, "c": 3.162}, "sites": [["Ti", "3f", 0.3881, 0, 0], ["Ti", "3g", 0.7514, 0, 0.5], ["Rh", "1a", 0, 0, 0], ["Ge", "2d", "1/3", "2/3", 0.5]]}}, "values": {"formation_energy_eV_per_atom": -0.597, "energy_above_hull_meV_per_atom": 72, "cohesive_energy_eV_per_atom": 5.19, "band_gap_eV": 0.0, "states_at_fermi_level_per_eV_per_atom": 0.58, "unenhanced_sommerfeld_coefficient_mJ_per_K2_per_mol_of_atoms": 1.37, "density_g_per_cm3": 6.08, "volume_Å3_per_atom": 16.25, "magnetic_order": "antiferromagnetic", "kind_of_order_is_decided_in_this_method": true, "net_moment_μB_per_formula_unit": 0.0, "dimensions_of_bonding": 3, "is_polar": false, "nearest_neighbours_Å": {"Ti–Rh": 2.5, "Ti–Ge": 2.7}, "neighbours": {"Ti1": "4 Ge at 2.72 Å, 8 Ti (2 at 2.88, 4 at 3.05 and 2 at 3.23 Å) and 1 Rh at 2.94 Å", "Ti2": "2 Rh at 2.50 Å, 2 Ge at 2.70 Å and 10 Ti at 2.88 to 3.30 Å", "Rh": "9 Ti (6 at 2.50 and 3 at 2.94 Å)", "Ge": "9 Ti (3 at 2.70 and 6 at 2.72 Å)"}, "shortest_distances_of_other_pairs_Å": {"Rh–Rh": 3.23, "Ge–Ge": 3.23}, "lowest_mixture_of_other_formulas": [{"formula": "Ti2Ge", "space_group": "P-62m", "share_of_atoms": 0.667, "formation_energy_eV_per_atom": -0.67, "structure_is_from": "Alexandria"}, {"formula": "Ti2Rh", "space_group": "I4/mmm", "share_of_atoms": 0.333, "formation_energy_eV_per_atom": -0.667, "structure_is_from": "the Materials Project"}], "energy_above_that_mixture_meV_per_atom": 72}, "notes_on_the_results": {"notes": ["DFT reaches this structure both by itself and after a learned potential has taken the relaxation's first steps. No distortion of lower symmetry was looked for, except any that an order of spins or orbitals brings, so the crystal may be unstable against one."]}, "run_times": {"relaxation_and_ground_state": ["The learned potential PET-MAD, first guess at the structure, which DFT may not use (9 atoms): 13 s on 4 vCPUs (AMD EPYC).", "r²SCAN single point, 13 runs (9 atoms): from 10 s (275 k-points, light settings) to 32 s (275 k-points, spin-polarised, light settings) on 4 vCPUs (AMD EPYC), summing to 3.8 min.", "r²SCAN single point, 5 runs (spin-polarised): from 12 s (9 atoms, 275 k-points, light settings) to 68 s (18 atoms, 392 k-points) on 16 vCPUs (AMD EPYC), summing to 2.6 min.", "r²SCAN relaxation, 3 runs (9 atoms): from 16 s (144 k-points, 5 steps) to 30 s (324 k-points, 6 steps) on 4 vCPUs (AMD EPYC), summing to 69 s.", "r²SCAN relaxation, 2 runs: 15 s (9 atoms, 735 k-points, 5 steps) and 57 s (18 atoms, 150 k-points, spin-polarised, 6 steps) on 16 vCPUs (AMD EPYC).", "r²SCAN single point with band energies (18 atoms, 392 k-points, bands at 137 k-points, spin-polarised): 99 s on 16 vCPUs (AMD EPYC).", "Together these used 1.8 vCPU-hours."]}}